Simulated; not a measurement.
{"formula": "Ba2BiSe4", "space_group": "Pbam", "property": "relaxed structure and formation energy", "method": {"name": "r²SCAN+rVV10", "program": "dft"}, "notes": ["A learned potential took the relaxation's first steps, and DFT finished it. No distortion of lower symmetry was looked for, except any that an order of spins or orbitals brings, so the crystal may be unstable against one.", "The values with spin–orbit coupling rest on a further run, with no atom moved. All the others leave it out. In our tests on four compounds of Pb, formation energies lay 0.12 eV per atom below measured enthalpies on average without the coupling, and 0.03 below with it.", "The hull is built from a list of measured and predicted phases of these elements, in the same method. Most of those were relaxed by a learned potential and then loosely by DFT, which in a few left the potential's cell as it was.", "Without spin–orbit coupling, which lowers free atoms of Tl, Pb, Bi and Po, the cohesive energy is too high.", "The states at the Fermi level are averaged over about 0.1 eV.", "A label such as Se1 counts that element's sites, in the structure's order.", "The formation energy is relative to bcc Ba, rhombohedral Bi and trigonal Se.", "Our list of phases has no other structure of this formula, so none was compared."], "structure": {"cell": {"a": 8.201, "b": 12.395, "c": 4.507}, "sites": [["Ba", "4g", 0.0911, 0.3217, 0], ["Bi", "2b", 0, 0, 0.5], ["Se", "4g", 0.2184, 0.0604, 0], ["Se", "4h", 0.1329, 0.7903, 0.5]], "relaxed_in": "r²SCAN+rVV10", "before_relaxation": {"source": "a calculated one from the Alexandria database", "space_group": "Pbam", "cell": {"a": 8.306, "b": 12.523, "c": 4.589}, "sites": [["Ba", "4g", 0.0923, 0.3201, 0], ["Bi", "2b", 0, 0, 0.5], ["Se", "4g", 0.2179, 0.0593, 0], ["Se", "4h", 0.1331, 0.7894, 0.5]]}}, "values": {"formation_energy_eV_per_atom": -1.447, "energy_above_hull_meV_per_atom": 116, "cohesive_energy_eV_per_atom": 3.99, "band_gap_eV": 0.0, "states_at_fermi_level_per_eV_per_atom": 0.66, "unenhanced_sommerfeld_coefficient_mJ_per_K2_per_mol_of_atoms": 1.54, "density_g_per_cm3": 5.8, "volume_Å3_per_atom": 32.72, "magnetic_order": "none", "formation_energy_with_spin_orbit_eV_per_atom": -1.409, "band_gap_with_spin_orbit_eV": 0.0, "states_at_fermi_level_with_spin_orbit_per_eV_per_atom": 0.65, "dimensions_of_bonding": 3, "is_polar": false, "nearest_neighbours_Å": {"Bi–Se": 2.82, "Ba–Se": 3.22}, "neighbours": {"Ba": "7 Se at 3.22 to 3.40 Å", "Bi": "6 Se (2 at 2.82 and 4 at 2.97 Å) [BiSe₆ octahedron, angles 81 to 99°]", "Se1": "2 Bi at 2.97 Å (99° apart) and 3 Ba (1 at 3.35, 1 at 3.39 and 1 at 3.40 Å)", "Se2": "1 Bi at 2.82 Å and 4 Ba at 3.22 Å"}, "lowest_mixture_of_other_formulas": [{"formula": "BaBiSe3", "space_group": "P2_12_12_1", "share_of_atoms": 0.714, "formation_energy_eV_per_atom": -1.23, "structure_is_from": "Alexandria"}, {"formula": "BaSe", "space_group": "Fm-3m", "share_of_atoms": 0.286, "formation_energy_eV_per_atom": -2.395, "structure_is_from": "the Materials Project"}], "energy_above_that_mixture_meV_per_atom": 116}, "notes_on_the_results": {"notes": ["Through its 7 Se, Ba shares faces with 2 Ba, edges with 3 Ba and 4 Bi, and corners with 6 Ba and 2 Bi. Through its 6 Se, Bi shares edges with 8 Ba and 2 Bi, and corners with 4 Ba.", "No lower state came from starting with parallel or opposed spins."], "on_the_method": {"known_error": "On compounds with a large volume per atom in our tests, it missed measured formation enthalpies by 0.06 eV per atom and volumes by 1.7% on average. Its competing phases and elements may have used any of our builds. Put on one zero, their energies agreed within 0.13 meV per atom in nine of ten, but about one magnetic run in fifty ended in another state."}}, "run_times": {"relaxation_and_ground_state": ["The learned potential PET-MAD, first guess at the structure, which DFT may not use (14 atoms): 16 s on 4 vCPUs (AMD EPYC).", "r²SCAN+rVV10 single point, 2 runs (14 atoms): 9 s (72 k-points, light settings) and 32 s (30 k-points, spin-polarised) on 4 vCPUs.", "r²SCAN+rVV10 single point, 9 runs (14 atoms): from 7 s to 28 s (both of those: 72 k-points, spin-polarised, light settings) on 16 vCPUs, summing to 2.7 min.", "r²SCAN+rVV10 relaxation (14 atoms, 96 k-points, 5 steps): 27 s on 16 vCPUs (Intel Xeon).", "r²SCAN+rVV10 single point with band energies (14 atoms, 120 k-points, bands at 117 k-points): 28 s on 16 vCPUs (Intel Xeon).", "r²SCAN+rVV10 single point with density of states (14 atoms, 48 k-points, 384-point k-mesh for the density of states): 17 s on 16 vCPUs (Intel Xeon).", "r²SCAN+rVV10+SOC single point with density of states (14 atoms, 48 k-points, 384-point k-mesh for the density of states): 62 s on 16 vCPUs (Intel Xeon).", "Together these used 83 vCPU-minutes."]}}